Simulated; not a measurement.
{"formula": "Ba3Sn2O7", "space_group": "Cmmm", "property": "spin–orbit splittings at the band edges", "method": {"name": "r²SCAN with spin–orbit coupling", "program": "dft", "known_error": "In our tests on 11 semiconductors with no atom heavier than tellurium, r²SCAN's split-off energies were typically 5% under the measured ones (in Carrier and Wei, arXiv:cond-mat/0403409), while its gaps are usually too narrow, and its spin splittings have had only one test against measurement (Sakano et al., arXiv:1205.3005)."}, "notes": ["The bands, and so the gap, were made self-consistent with spin–orbit coupling, with no atom moved.", "The crystal has an inversion, which with time reversal keeps every level twofold, so no band's spins are split.", "Coordinates of k are in the reciprocal axes of the conventional cell.", "The remaining notes are on the crystal's structure and ground state.", "The gap in r²SCAN+rVV10 is typically 20 to 30% too narrow, by our tests."], "caution": "The crystal's structure or ground state is in some doubt; see the notes after the results.", "structure": {"cell": {"a": 4.158, "b": 21.885, "c": 4.052}, "sites": [["Ba", "2a", 0, 0, 0], ["Ba", "4i", 0, 0.1825, 0], ["Sn", "4j", 0, 0.4049, 0.5], ["O", "2c", 0.5, 0, 0.5], ["O", "4i", 0, 0.4058, 0], ["O", "4j", 0, 0.0937, 0.5], ["O", "4j", 0, 0.3114, 0.5]], "relaxed_in": "r²SCAN+rVV10", "starting_structure": "a calculated one from the Alexandria database"}, "values": {"r²SCAN_gap_without_the_coupling_eV": 2.61, "r²SCAN_gap_with_the_coupling_eV": 2.61, "valence_top_at": "zone-boundary point k = (0.5, 0.5, 0.5)", "conduction_bottom_at": "Γ", "valence_spin_splitting_meV": 0, "valence_spin_splitting_coefficient_α_eV_Å": 0, "conduction_spin_splitting_meV": 0, "conduction_spin_splitting_coefficient_α_eV_Å": 0}, "ground_state": {"method": "r²SCAN+rVV10", "program": "dft", "energy_above_hull_meV_per_atom": 81, "magnetic_order": "none"}, "notes_on_the_results": {"notes": ["Without the coupling, neither edge is a threefold level that lies clear of the other bands, so no split-off energy is given.", "The remaining notes are on the crystal's structure and ground state.", "The crystal lies 81 meV per atom above another structure of this formula, one from the Materials Project in space group I4/mmm."]}, "run_times": {"this_property": ["r²SCAN single point, 2 runs (12 atoms): 7 s (60 k-points) and 14 s (243 k-points) on 4 vCPUs (AMD EPYC).", "r²SCAN single point with band energies, 2 runs (12 atoms, 60 k-points): 8 s (bands at 18 k-points) and 14 s (bands at 83 k-points) on 4 vCPUs (AMD EPYC).", "r²SCAN+SOC single point with band energies (12 atoms, 60 k-points, with a search for the band edges over many further k-points): 20 s on 16 vCPUs (AMD EPYC).", "Together these used 8.2 vCPU-minutes."]}}